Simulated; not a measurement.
{"formula": "Cs2CeGdS4", "space_group": "P-3m1", "property": "refractive index and optical absorption", "method": {"name": "r²SCAN+rVV10 by independent particles, moved to HSE06's gap, without excitons, local fields, phonons or spin–orbit coupling", "program": "dft", "known_error": "We have no test on magnets, and in our tests on 54 other crystals with direct gaps over 1.2 eV, it missed the refractive index measured below the gap by 3% on average."}, "notes": ["Spin–orbit coupling, which is left out, splits a partly filled f shell, and may change the gap and this spectrum markedly.", "The onsets share the error of HSE06's gap. We have no test on such magnets, and in our tests on 44 magnetic insulators of 3d metals HSE06 missed the measured gap by 0.7 eV on average.", "The remaining notes are on the crystal's structure and ground state.", "r²SCAN leaves the 4f electron of trivalent Ce at the Fermi level, which can make an insulator a metal. A partly filled 4f shell has several states in r²SCAN, and a calculation can end in one that is up to 0.1 eV per atom above the lowest.", "Beside the open 4f shell of trivalent Ce, Eu or Yb, the gap in r²SCAN+rVV10 usually opens at the 4f levels, and was 4 to 8 times too narrow in our tests on five oxides.", "r²SCAN+rVV10 can choose the wrong magnetic order, or give one to a crystal that really has none."], "caution": "Some of these results are doubtful; see the notes after them.", "values": {"refractive_index_at_long_wavelengths": 2.03, "electronic_permittivity": 4.12, "refractive_index_at_589_nm": 2.09, "refractive_index_at_589_nm_by_polarisation": {"across c": 2.11, "along c": 2.04}, "birefringence_at_long_wavelengths": 0.061, "birefringence_at_589_nm": 0.073, "abbe_number": 23, "onset_of_direct_absorption_at_1_per_μm_eV": 2.96, "onset_above_band_gap_eV": 0.19, "onset_of_direct_absorption_at_10_per_μm_eV": 5.28, "direct_absorption_at_589_nm_per_μm": 0, "efficiency_of_an_ideal_solar_cell_0.5_μm_thick_by_direct_absorption_percent": 4.6}, "structure": {"cell": {"a": 4.177, "c": 16.039}, "sites": [["Cs", "2d", "1/3", "2/3", 0.2529], ["Ce", "1a", 0, 0, 0], ["Gd", "1b", 0, 0, 0.5], ["S", "2d", "1/3", "2/3", 0.5905], ["S", "2d", "1/3", "2/3", 0.9038]], "relaxed_in": "r²SCAN+rVV10", "starting_structure": "a calculated one from the Open Quantum Materials Database"}, "ground_state": {"method": "r²SCAN+rVV10", "program": "dft", "energy_above_hull_meV_per_atom": 5, "magnetic_order": "antiferromagnetic", "kind_of_order_is_decided_in_this_method": false}, "notes_on_the_results": {"notes": ["Every transition is moved up by 2.14 eV, which makes the least direct gap 2.77 eV, as in HSE06. That is also its band gap, to within 0.02 eV.", "The transition across r²SCAN+rVV10's least direct gap is weak: its Kane energy 2|p|²/m is 0.01 eV, as a mean over polarisations (0.01 across c and 0.00 along c). The first transition at that point whose mean Kane energy is 1 eV or more lies 2.41 eV higher.", "Some polarisation reaches 1 per μm at 2.86 eV, and each has done so by 3.62 eV. But they don't all reach it at once until 5.13 eV. By axis, it is first reached at 2.88 eV across c and 3.58 eV along c.", "Up to 10 eV, the mean ε₂, smoothed by 0.1 eV, has peaks of 0.23 at 3.2 eV, 5.0 at 6.1 eV and 7.7 at 8.8 eV.", "Sunlight (AM1.5G) offers 3.4 mA/cm² above the band gap of 2.76 eV, of which a film 500 nm thick on a mirror, with no reflection at its front, absorbs 2.0. With only the radiative loss of a perfect absorber with that gap, a film's efficiency would be 4.6%. That is as uncertain as the absorption near the edge.", "The shift exceeds the gap that it corrects, so the strength of the absorption near the edge is uncertain. Where that absorption is strong, the index is uncertain too, even at long wavelengths. In a magnet one shift for all transitions is crude, and those within an ion's own shell, which colour many such crystals, are missing. r²SCAN+rVV10 misplaces the f levels of Ce and Gd, so the transitions from or to them are unreliable.", "The order of its spins splits polarisations that the given structure makes alike, so the spread of the onsets is unsure, and the birefringence may owe something to that order.", "The remaining notes are on the crystal's structure and ground state.", "The magnetic order is undecided, since the lowest states are too close to rank with confidence.", "The gap depends on the order: in r²SCAN+rVV10 and on the same k-points, another state, with a net moment of 8.0 μB per formula unit, has a gap that is 0.14 eV narrower."]}, "run_times": {"this_property": ["HSE06 single point with band energies (32 atoms, 8 k-points, bands at 5 k-points, spin-polarised): 15 min on 32 vCPUs (Intel Xeon).", "r²SCAN+rVV10 single point with independent-particle optics, 2 runs (32 atoms, 72 k-points, spin-polarised): 4.5 min (1 k-point for the optics, 147 empty bands) and 3.5 h (265 empty bands, k·p interpolation between the k-points) on 16 vCPUs (Intel Xeon).", "Together these used 64 vCPU-hours."]}}